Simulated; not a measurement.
{"formula": "La11Ni4Zn9", "space_group": "Cmmm", "property": "relaxed structure and formation energy", "method": {"name": "r²SCAN", "program": "dft", "known_error": "On alloys and other crystals with few anions or none in our tests, it missed measured formation enthalpies by 0.05 eV per atom and volumes by 1.5% on average. Its competing phases and elements may have used any of our builds. Put on one zero, their energies agreed within 0.13 meV per atom in nine of ten, but about one magnetic run in fifty ended in another state."}, "notes": ["A learned potential took the relaxation's first steps, and DFT finished it. No distortion of lower symmetry was looked for, except any that an order of spins or orbitals brings, so the crystal may be unstable against one.", "The hull is built from a list of measured and predicted phases of these elements, in the same method. Most of those were relaxed by a learned potential and then loosely by DFT, which in a few left the potential's cell as it was.", "In our tests the cohesive energies of 22 transition metals missed by 0.4 eV per atom on average, and a compound carries its elements' errors in proportion.", "The states at the Fermi level are averaged over about 0.1 eV.", "A label such as La1 counts that element's sites, in the structure's order.", "The formation energy is relative to double hcp La, ferromagnetic fcc Ni and hcp Zn.", "Our list of phases has no other structure of this formula, so none was compared."], "caution": "Some of these results are doubtful; see the notes after them.", "structure": {"cell": {"a": 14.313, "b": 21.541, "c": 3.735}, "sites": [["La", "2a", 0, 0, 0], ["La", "4g", 0.3068, 0, 0], ["La", "4i", 0, 0.1686, 0], ["La", "4i", 0, 0.3752, 0], ["La", "8p", 0.2405, 0.1715, 0], ["Ni", "8q", 0.1554, 0.3954, 0.5], ["Zn", "2c", 0.5, 0, 0.5], ["Zn", "8q", 0.098, 0.2708, 0.5], ["Zn", "8q", 0.1503, 0.068, 0.5]], "relaxed_in": "r²SCAN", "before_relaxation": {"source": "a calculated one from the Alexandria database", "space_group": "Cmmm", "cell": {"a": 14.349, "b": 21.61, "c": 3.765}, "sites": [["La", "2a", 0, 0, 0], ["La", "4g", 0.3061, 0, 0], ["La", "4i", 0, 0.1683, 0], ["La", "4i", 0, 0.3745, 0], ["La", "8p", 0.2417, 0.1717, 0], ["Ni", "8q", 0.1542, 0.3978, 0.5], ["Zn", "2c", 0.5, 0, 0.5], ["Zn", "8q", 0.0993, 0.2691, 0.5], ["Zn", "8q", 0.1483, 0.0692, 0.5]]}}, "values": {"formation_energy_eV_per_atom": -0.332, "energy_above_hull_meV_per_atom": 0, "cohesive_energy_eV_per_atom": 3.46, "band_gap_eV": 0.0, "states_at_fermi_level_per_eV_per_atom": 0.73, "unenhanced_sommerfeld_coefficient_mJ_per_K2_per_mol_of_atoms": 1.72, "density_g_per_cm3": 6.78, "volume_Å3_per_atom": 23.99, "magnetic_order": "ferromagnetic", "kind_of_order_is_decided_in_this_method": false, "net_moment_μB_per_formula_unit": 0.59, "dimensions_of_bonding": 3, "is_polar": false, "nearest_neighbours_Å": {"La–Ni": 2.79, "Ni–Zn": 2.81, "Zn–Zn": 2.81, "La–Zn": 3.18}, "neighbours": {"La1": "8 Zn at 3.20 Å and 4 La (2 at 3.63 and 2 at 3.73 Å) [cuboctahedron]", "La2": "4 Ni at 2.98 Å, 6 Zn (4 at 3.26 and 2 at 3.34 Å) and 6 La (2 at 3.73, 2 at 3.81 and 2 at 3.86 Å)", "La3": "8 Zn (4 at 3.21 and 4 at 3.58 Å) and 5 La (2 at 3.44, 1 at 3.63 and 2 at 3.73 Å)", "La4": "4 Ni at 2.94 Å, 6 Zn (4 at 3.24 and 2 at 3.27 Å) and 6 La (2 at 3.73, 2 at 3.85 and 2 at 3.86 Å)", "La5": "2 Ni at 2.79 Å (84° apart), 6 Zn (2 at 3.18, 2 at 3.22 and 2 at 3.50 Å) and 6 La at 3.39 to 3.85 Å", "Ni": "6 La (2 at 2.79, 2 at 2.94 and 2 at 2.98 Å) and 3 Zn (1 at 2.81, 1 at 2.89 and 1 at 3.17 Å)", "Zn1": "4 Ni at 3.17 Å and 8 La (4 at 3.27 and 4 at 3.34 Å)", "Zn2 and Zn3": "1 Zn at 2.81 to 2.93 Å, 1 Ni at 2.81 to 2.89 Å and 8 La at 3.18 to 3.58 Å"}, "shortest_distances_of_other_pairs_Å": {"Ni–Ni": 3.73}, "lowest_mixture_of_other_formulas": [{"formula": "La4Ni2Zn3", "space_group": "P2/m", "share_of_atoms": 0.75, "formation_energy_eV_per_atom": -0.327, "structure_is_by_analogy": true}, {"formula": "LaZn", "space_group": "Pm-3m", "share_of_atoms": 0.25, "formation_energy_eV_per_atom": -0.329, "structure_is_from": "the Materials Project"}], "energy_above_that_mixture_meV_per_atom": -4}, "notes_on_the_results": {"notes": ["The relaxed crystal is itself among the listed phases, one from Alexandria.", "The magnetic order is undecided, since the lowest states are too close to rank with confidence. DFT often gives a metal weak moments that the real one lacks, so this one's may not be real."]}, "run_times": {"relaxation_and_ground_state": ["The learned potential PET-OMat, first guess at the structure, which DFT may not use (24 atoms): 8 s on 4 vCPUs (Intel Xeon).", "r²SCAN single point (24 atoms, 24 k-points, spin-polarised): 46 s on 4 vCPUs (AMD EPYC).", "r²SCAN single point, 13 runs: from 11 s (24 atoms, 64 k-points, light settings) to 2.2 min (48 atoms, 45 k-points, spin-polarised, light settings) on 16 vCPUs (AMD EPYC), summing to 11 min.", "r²SCAN relaxation (24 atoms, 90 k-points, spin-polarised, 5 steps): 1.9 min on 16 vCPUs (AMD EPYC).", "r²SCAN single point with band energies (24 atoms, 168 k-points, bands at 100 k-points, spin-polarised): 2.1 min on 16 vCPUs (AMD EPYC).", "Together these used 4.0 vCPU-hours."]}}